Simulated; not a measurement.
{"title": "Selective deposition: Hf(NEtMe)₄ [tetrakis(ethylmethylamido)hafnium] on a layer of the inhibitor SiMe₂(NMe₂)₂ [bis(dimethylamino)dimethylsilane] on amorphous SiO₂ with 4.1 OH per nm²", "layer": {"each_molecule_binds_by": "SiMe₂(NMe₂)₂ + H* → SiC₄H₁₂N* + C₂H₇N", "molecules_in_the_full_cell": 3, "molecules_per_nm2": 2.1, "note": "The layer is taken as given here, whether or not it would form and last at a process's temperature."}, "notation": "A star marks what is bound to the surface, and an inhibitor's group is written as its formula in square brackets.", "series": [{"series": "Selective deposition: Hf(NEtMe)₄ [tetrakis(ethylmethylamido)hafnium] on a layer of SiMe₂(NMe₂)₂ [bis(dimethylamino)dimethylsilane] on each surface", "what_changes": "the surface"}, {"series": "Selective deposition: each precursor on a layer of SiMe₂(NMe₂)₂ [bis(dimethylamino)dimethylsilane] on amorphous SiO₂ with 4.1 OH per nm²", "what_changes": "the precursor"}, {"series": "Selective deposition: Hf(NEtMe)₄ [tetrakis(ethylmethylamido)hafnium] on a layer of each inhibitor on amorphous SiO₂ with 4.1 OH per nm²", "what_changes": "the inhibitor"}], "method": {"slab": "The slab was cut from a glass that the learned potential PET-MAD-S 1.6 quenched from the melt, and that r²SCAN+rVV10 relaxed to zero stress. Its lower part is held, and the cut bonds there are capped with H or OH. That potential chose which silanols to condense, and annealed the top, and r²SCAN+rVV10 then chose among several forms. Learned potentials proposed the layer's packing. For this record DFT relaxed all but the 34 held atoms of the slab's 152 (Si₃₂C₁₂H₄₅N₃O₆₀), in a periodic cell of 12.05 by 12.04 Å at 91° (1.45 nm²) that is 32.5 Å high. Those atoms and that height are the full layer's.", "dft": "Plane-wave PAW DFT, with a cutoff of 540 eV (around which the plane waves fade out), the Γ point alone, Gaussian smearing of 0.01 eV and a dipole correction. Each gas is one molecule in a box, at the same cutoff. Structures were converged on r²SCAN+rVV10's own forces, to 0.05 eV/Å, or at worst 0.1, unless a doubt says otherwise, by our optimiser, in which a learned potential only chooses the next point. Each energy is then a single point with a search for lower electronic states, magnetic ones included. The values in HSE06-D3(BJ), optB88-vdW, rev-vdW-DF2 and ωB97M-V are such single points on r²SCAN+rVV10's structures, and not those methods' own minima or saddles.", "search": "The structures were proposed by the potential PET-MAD (PET-MAD-S 1.6, learned from r²SCAN without spin), with D3(BJ) added. For binding, the whole precursor was dropped on the layer from up to 28 starts, and the lowest were briefly annealed with the layer. A reaction's own start counts as bound too, unless the potential's way in to it has a hump that would hinder it. A lower start behind such a hump is noted, or listed as a reaction if it binds by over 1.8 eV. Each search's energies count from the lowest, in DFT, of a few forms of the layer alone, among them any lower one that it had itself made. These reactions were searched, unless a note says otherwise: the sort that is fastest on the clean face and up to two others, at the roomiest places that the layer leaves, and the likeliest of a few sorts of attack on the inhibitor. For each, the precursor was lowered into the layer from up to 28 starts, held with its bonds half made, and annealed. The lowest structures were climbed to saddles, or scanned along those bonds. Where the top was low, the precursor was also drawn back out by stages, to look for a higher point on its way in. DFT then converged the best path's top and its products, but didn't follow the path between them. A saddle has a negative curvature in DFT along the reacting bonds, and may have soft unstable motions besides. Where none was reached, the top is a structure that springs held, without the springs' energy, which can lie above or below the true saddle. Where the way in has a top too, the values are for the one whose free energy at 500 K is estimated to be higher, and each rate takes whichever is higher by its own method and temperature. A second learned potential also annealed some of the best structures, and its structure is used where DFT found that clearly lower. A lower pose or path, or another reaction altogether, may exist.", "warnings": "The optimiser's points go through the program's interface for dynamics, which can warn of a trajectory's energy whenever the search jumps to an unrelated structure. A real change of electronic state at a given structure shows against its single point, and is then listed as a doubt.", "states": "All of these are r²SCAN+rVV10's, unless a key names another method. An atom's number is its place in the cell, and a bonded neighbour is any atom within about 1.3 times the sum of the covalent radii, which at a saddle can be a mere contact. Energies count from the surface before the step, with any arriving gas far away. A slab's gap and edges are those of the whole thin slab at its k-points, surface states and underside included, so they aren't the material's own. The dipole is the whole cell's, and is positive where its positive end is on top. The room above a site is the mean distance to the inhibitors' nearest heavy atom from points 1.5, 3 and 4.5 Å above it, each counted up to 6 Å. Positions are those of the precursor and the atoms that hold it, with the vacuum along +z.", "rates": "Rates are by transition-state theory, from each named method's energies on r²SCAN+rVV10's structures, with a value for each temperature. The spread is the range of the methods' logarithms. rev-vdW-DF2 and optB88-vdW are close kin, so their agreement shows little. Gases are ideal, with their translation, rigid rotation, symmetry number and spin. Calculated vibrations are r²SCAN+rVV10's harmonic ones, of the whole molecule and of the surface's light atoms that it engages. A small imaginary one counts as real, and any under 50 cm⁻¹ is raised to that. Estimated vibrations come from a rule of ours, which turns a gas's rigid motions into soft vibrations and is fitted to calculated ones, so their prefactors are only typical ones. On 919 calculated states, most of them outside that fit, it misses the free energy's thermal part by 12% on average (about 13-fold in a rate at 280 °C), and by far more with bulky ligands, so it's shifted to match a like calculated state where there is one. For a bulky precursor that is bonded or reacting on an insulator's layer, that shift instead comes from fits of ours to how tightly its structure is held, made on about 4,000 calculated states. With each face left out in turn, they miss those states' thermal part by 5% on average (about threefold in a rate at 250 °C). They're less sure in the most crowded states, and at a top that is no saddle. Every site is taken to cover 0.2 nm², to match the calculated one, to ignore its neighbours and to trap each molecule that strikes it while it's empty. Desorption follows from that by detailed balance. “At once” marks a constant over kT/h, about 10¹³ s⁻¹, where this theory fails and no spread is given. A reaction's rate is how fast an unreacted site is converted for good, if that were its only reaction. A product can fall back until its by-product leaves, or until a further step uses it up, which is assumed to take a second. Only the time that a site spends unreacted is counted, so a rate can exceed that step's. The rate includes the wait for a molecule, so it can't exceed the collisions, and methods that all reach that limit may still differ on the barrier. Tunnelling, other conformers and a weakly bound molecule's free gliding are left out, so the spread isn't the whole error. These are single steps on an ideal face, and not rates of growth."}, "known_errors": ["A second check judged r²SCAN+rVV10's mean errors by pass marks that we fixed beforehand. Its measurements are mostly of small molecules, and its desorptions mostly of weakly bound ones, near 200 K. The 55 free-energy barriers to desorption from metals were 22% off, mostly too high, which passes, but is no better than guessing one value for all (rev-vdW-DF2 was 30% off, mostly too low, and misses). Without Au and Ag r²SCAN+rVV10's error is 32%, which would miss. The 31 on bare oxides and graphite were 18% off, which passes (rev-vdW-DF2 was 29% off, and misses). The 20 prefactors of desorption were 1.5 decades off, mostly too high, which only just passes, but is no better than guessing one value for all. The 16 free-energy barriers to a first reaction on metals were 26% off, mostly too low, which misses (rev-vdW-DF2 was 26% off, mostly too low, and misses). The 14 free-energy barriers to a layer's decomposition on metals were 51% off, mostly too high, which misses, and is no better than guessing one value for all (rev-vdW-DF2 was 50% off, and misses). The worst was four times too high, in a perfect layer that left its fragments no free site, and 3 more layers gave no value. The 10 chances that a precursor reacts at a collision were 4.2 decades off, too high in 8, which misses, and is no better than guessing one value for all (rev-vdW-DF2 was 4.0 decades off, too high in 8, and misses). About half of those references are our estimates from the dose that saturates a face, whereas the calculation is for its best site. The 12 chances that H₂ or CH₄ reacts at a collision with a metal were 1.6 decades off, too high in 12, which passes (rev-vdW-DF2 was 1.0 decades off, too high in 10, and passes). The 43 full layers' densities were 27% off, which misses. On metals the outcome was right for 42 of 43 molecules that react on heating, and 18 of 27 that leave whole, which misses. Another 5 of its slowest cases hadn't ended. No rate was checked for a precursor of Mo, Ru or Hf, on a native oxide, or for any precursor on a layer.", "The layer is one packing in a small periodic cell, on an ideal slab, and a missing molecule repeats in every cell. A real layer has a range of gaps, and boundaries and dirt, and can spread aside to make room. A co-reactant can also change it, as by hydrolysing a silane's remaining ligands. So these numbers don't say whether a real film grows. No barrier in a layer has been checked against a measurement.", "Forty cases on layers were searched again, from another seed and with twice the effort. In r²SCAN+rVV10, 76 bound states moved by 0.06 eV on average (5% of the binding), and three were lower by 0.2 to 0.9 eV. 126 reactions' tops moved by 0.15 eV (13% of their mean distance from the gas's level): 12 were lower by 0.2 to 1.3 eV, and 14 higher by 0.2 to 1.0. Both searches share their potentials and their rules for sites, and can miss the same path.", "Outside the rates, energies are electronic ones, extrapolated to no smearing, with no zero-point, thermal or entropy terms and no spin–orbit coupling. They hold for this slab and coverage, and the slab's size wasn't varied for this case.", "These are calculated steps on ideal slabs, and no forecast of whether or where a film grows, even where the methods agree. A rule that we built on such steps called 22 of 50 published cases of selective deposition rightly (44%), where always saying “no selectivity” gets 25.", "The SiO₂ slab isn't in its lowest form. The values here count from the slab as it was prepared, unless they say otherwise."], "doubts": ["This is one patch of 1.5 nm² of one glass, whose sites differ from each other and from other patches'. It has strained small rings, and hollows about 5 Å deep."], "run_times": ["annealing of the layer with the learned potential PET-MAD and D3(BJ), 2 runs (135 to 152 atoms): 984 to 1,276 s each on 16 vCPUs (AMD EPYC).", "search for the precursor's poses on the layer with the learned potential PET-MAD and D3(BJ), 2 runs (184 to 201 atoms): 887 to 1,804 s each on 16 vCPUs (AMD EPYC, Intel Xeon).", "search for the precursor's reaction in the layer with the learned potential PET-MAD and D3(BJ), 4 runs (184 to 201 atoms): 3,974 to 6,114 s each on 16 vCPUs (AMD EPYC).", "r²SCAN+rVV10 relaxation of a molecule in the DFT code, with the learned potential PET-MAD choosing the steps (49 atoms): 53 s on 16 vCPUs (AMD EPYC).", "r²SCAN+rVV10 single point of a molecule in the DFT code, with a search for lower electronic states (49 atoms): 85 s on 16 vCPUs (AMD EPYC).", "r²SCAN+rVV10 relaxation, with the learned potential PET-MAD choosing the steps, 24 runs (135 to 201 atoms): 20 to 193 s each on 16 vCPUs (AMD EPYC, Intel Xeon).", "anneals by molecular dynamics, and relaxations with a learned potential, and not DFT, 6 runs (184 to 201 atoms): 42 to 166 s each on one shared H100.", "r²SCAN+rVV10 single point, with a search for lower electronic states, 16 runs (135 to 201 atoms): 91 to 192 s each on 16 vCPUs (AMD EPYC, Intel Xeon).", "r²SCAN+rVV10 search for a saddle in the DFT code, with the learned potential PET-MAD choosing the steps, 8 runs (184 to 201 atoms): 170 to 771 s each on 16 vCPUs (AMD EPYC).", "r²SCAN+rVV10 relaxation of a molecule in the DFT code, with the learned potential PET-MAD choosing the steps, 3 runs (13 to 30 atoms): 47 to 123 s each on 8 vCPUs (AMD EPYC).", "r²SCAN+rVV10 single point of a molecule in the DFT code, with a search for lower electronic states, 3 runs (13 to 30 atoms): 27 to 84 s each on 8 vCPUs (AMD EPYC).", "rev-vdW-DF2 single point, with a search for lower electronic states, 2 runs (135 to 152 atoms): 54 to 56 s each on 16 vCPUs (AMD EPYC).", "optB88-vdW single point, with a search for lower electronic states, 2 runs (135 to 152 atoms): 48 to 70 s each on 16 vCPUs (AMD EPYC).", "HSE06-D3(BJ) single point, with a search for lower electronic states, 2 runs (135 to 152 atoms): 16 to 24 s each on one H100.", "ωB97M-V single point, with a search for lower electronic states, 2 runs (135 to 152 atoms): 32 to 43 s each on one H100.", "rev-vdW-DF2 single point of a molecule in the DFT code, with a search for lower electronic states (49 atoms): 31 s on 16 vCPUs (AMD EPYC).", "optB88-vdW single point of a molecule in the DFT code, with a search for lower electronic states (49 atoms): 30 s on 16 vCPUs (AMD EPYC).", "HSE06-D3(BJ) single point of a molecule in the DFT code, with a search for lower electronic states, 3 runs (30 to 49 atoms): 11 to 14 s each on one H200.", "ωB97M-V single point of a molecule in the DFT code, with a search for lower electronic states, 2 runs (30 to 49 atoms): 15 to 20 s each on one H200.", "rev-vdW-DF2 single point of a molecule in the DFT code, with a search for lower electronic states, 3 runs (13 to 30 atoms): 25 to 77 s each on 8 vCPUs (AMD EPYC).", "optB88-vdW single point of a molecule in the DFT code, with a search for lower electronic states, 3 runs (13 to 30 atoms): 29 to 74 s each on 8 vCPUs (AMD EPYC).", "HSE06-D3(BJ) single point of a molecule in the DFT code, with a search for lower electronic states (13 atoms): 34 s on 8 vCPUs (AMD EPYC).", "ωB97M-V single point of a molecule in the DFT code, with a search for lower electronic states (13 atoms): 90 s on 8 vCPUs (AMD EPYC).", "ωB97M-V single point of a molecule in the DFT code, with a search for lower electronic states (30 atoms): 17 s on one H100.", "rev-vdW-DF2 single points on 7 structures in the DFT code, with a search for lower electronic states, 2 runs (184 to 201 atoms): 634 to 647 s each on 16 vCPUs (AMD EPYC).", "optB88-vdW single points on 7 structures in the DFT code, with a search for lower electronic states, 2 runs (184 to 201 atoms): 583 to 650 s each on 16 vCPUs (AMD EPYC, Intel Xeon).", "HSE06-D3(BJ) single points on 7 structures in the DFT code, with a search for lower electronic states, 2 runs (184 to 201 atoms): 96 to 109 s each on one H200.", "ωB97M-V single points on 7 structures in the DFT code, with a search for lower electronic states (201 atoms): 238 s on one H200.", "ωB97M-V single points on 7 structures in the DFT code, with a search for lower electronic states (184 atoms): 258 s on one H100.", "r²SCAN+rVV10 force constants by finite differences in the DFT code, 7 runs (49 to 184 atoms): 100 to 1,302 s each on 16 vCPUs (AMD EPYC)."]}